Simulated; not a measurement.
{"material": "amorphous SiO₂/largely crystalline HfO₂ with an oxide layer of 75% Zr and 25% Nd", "family": "dipole layers between amorphous silica and largely crystalline hafnia", "design": {"dopant": "Zr", "codopant": "Nd", "share": 25}, "added_cations_1e14_per_cm2": {"Nd": 1.81, "Zr": 5.44}, "method": "Learned potentials made this structure. NEP89 quenched the two films, and PET-MAD relaxed them, and then, with every mass set to 25 u, melted the middle of the stack at 5000 K, held it at 3200 K for 4.5 ps, cooled it to 1400 K in 9 ps and then to 100 K, and relaxed it. r²SCAN in our DFT code at 500 eV (PAW, Γ point, dipole correction) then relaxed it for up to 12 steps, towards 0.12 eV/Å. Atoms tagged 0 stayed where the potentials put them, and those tagged 2 moved as one body. The undoped stacks' and crystalline oxides' values were calculated beforehand in our DFT code, with the same PAW files. A threshold shift is the vacuum step of a blank, which is the same stack with a layer of HfO₂, less this stack's. The learned potential is poor for open 4f shells, so it melted La in place of Nd, and only the DFT relaxation tells the two apart. There Nd is trivalent, with its 4f electrons held in the core, so their levels are left out of the gap.", "check_against_measurements": "This method missed its check: for six elements, differences between mean shifts were 0.32 V off, where 0.25 was allowed and predicting no change gives 0.44. That supports a large change's direction, and not its size. The other quantities are unchecked. No measured shift was compared for Nd. No measured shift was compared for Zr.", "limits": "There is no silicon channel, gate metal or fixed charge, and the layer was put at the interface by hand. The potentials have no explicit long-range electrostatics. PET-MAD's energies favour large dipoles more than r²SCAN's do, so it probably exaggerates differences between layers. The slab's free faces can set its gap. The melt's height is fixed by an assumed volume for each oxide, which the added thickness mostly repeats.", "note": "This is one small glass. Its step scatters from glass to glass by 0.6 to 1.2 V, depending on the layer, so only the mean of many is a prediction. A state's shares are as our DFT code divides it among the atoms, and another division would give other shares.", "caution": "Some of these results are doubtful; see the notes after them.", "zero_of_the_shifts": "The blank only adds HfO₂ to HfO₂, which should shift nothing, yet its vacuum step lies 0.26 ± 0.05 V from that of the stack with no layer, for an unknown cause. So the zero of these shifts is unsure by about that much, and those from the blank were mostly more negative than the measured ones. This layer's mean shift is negative from the blank and positive from the stack with no layer, so the calculation doesn't show which way it moves a threshold.", "threshold_shift_of_all_cells_V": {"mean": -0.208, "standard_error": 0.073, "cells": 128, "mean_from_the_stack_with_no_layer": 0.056}, "r2SCAN": {"vacuum_step_hafnia_less_silica_eV": -0.882, "slab_gap_eV": 4.03, "highest_filled_state_shares": {"O": 0.94, "Si": 0.0, "Hf": 0.03, "Zr": 0.01, "Nd": 0.02}, "lowest_empty_state_shares": {"O": 0.39, "Si": 0.0, "Hf": 0.11, "Zr": 0.47, "Nd": 0.04}, "threshold_shift_V": -1.041, "largest_force_left_eV_per_angstrom": 0.696, "dopants": {"Nd": {"effective_coordination_number": 4.42, "oxygen_bond_angstrom": 2.344, "share_of_its_oxygens_on_Si": 0.0, "share_of_its_oxygens_on_Hf": 0.43}, "Zr": {"effective_coordination_number": 5.55, "oxygen_bond_angstrom": 2.104, "share_of_its_oxygens_on_Si": 0.22, "share_of_its_oxygens_on_Hf": 0.63}}, "Si_O_Si_bridges": 45, "oxygens_on_one_Si": 6, "O_O_bonds": 0}, "structure_from_the_learned_potentials": {"cell_angstrom": [10.5, 10.5, 29.0], "elements": "O O O O O Si O Si O O O O Si O Si O Si O Si O O O O Si O Si Si Si O Si O O O Si O Si Si O Si Si O O Si O O Si O Si O O O O O O O Si Si O O O O Si O O O O O O Si O O Si O O O O Hf O Hf Hf Hf Hf O O O O O O O Hf O O O O O O Hf O Hf Hf O O O O O O Hf O O O O Hf O Hf O O O Hf O Hf O O O O Hf O O O O O Hf Hf Hf O O Hf Hf O O Hf O Hf Hf Hf O O O O O Zr Zr O O Zr O O Nd O Zr O O Zr O Nd O O Zr", "tags": "11101000101010011001111111101001000111111101001000110011101000000100001011211122222121222121112122121111212211212121222222112212221211111211211211111111111111111111111", "positions_angstrom": [[3.979, 1.971, 10.069], [2.622, 7.716, 9.822], [5.969, 5.332, 11.315], [7.817, 4.798, 7.905], [0.474, 4.889, 11.841], [1.522, 1.25, 6.154], [5.402, 3.393, 7.648], [4.64, 0.647, 6.286], [6.211, 9.778, 12.712], [2.52, 8.545, 5.334], [4.03, 4.708, 9.677], [1.077, 5.396, 6.635], [4.395, 0.578, 9.337], [9.558, 6.74, 7.866], [8.636, 4.002, 6.749], [9.602, 1.024, 9.403], [3.661, 7.702, 11.076], [3.071, 0.876, 6.04], [10.462, 2.067, 8.508], [5.206, 7.688, 10.519], [3.334, 8.884, 12.089], [7.573, 6.776, 9.664], [5.515, 1.711, 12.198], [10.457, 5.907, 13.043], [9.667, 2.554, 11.558], [10.249, 9.128, 12.9], [6.322, 0.43, 11.603], [1.106, 8.886, 6.052], [8.953, 5.451, 13.492], [4.436, 5.568, 5.653], [0.708, 10.421, 5.592], [0.664, 3.099, 9.617], [4.964, 9.688, 5.652], [10.241, 6.297, 6.447], [1.336, 2.779, 5.549], [7.248, 8.673, 13.268], [4.381, 4.979, 11.221], [7.87, 0.706, 11.329], [3.999, 2.137, 11.696], [9.421, 1.011, 11.037], [3.546, 6.242, 11.845], [9.319, 4.893, 9.958], [2.011, 4.146, 6.181], [10.339, 10.293, 11.702], [1.316, 8.785, 7.678], [4.153, 4.334, 8.133], [2.867, 1.285, 12.414], [5.995, 3.208, 6.124], [0.04, 7.7, 5.669], [4.352, 5.691, 7.274], [0.031, 7.536, 12.574], [0.765, 9.638, 14.115], [7.597, 3.036, 6.018], [9.241, 5.176, 5.78], [3.047, 10.19, 9.267], [10.301, 3.876, 10.768], [6.533, 6.818, 10.9], [9.753, 3.099, 7.49], [7.22, 7.431, 12.234], [5.626, 4.54, 5.259], [3.855, 8.33, 7.573], [4.02, 8.399, 5.944], [4.667, 7.1, 5.207], [5.421, 1.825, 5.52], [1.115, 1.322, 7.7], [5.576, 10.456, 10.253], [2.792, 3.655, 7.534], [5.012, 0.698, 7.87], [2.661, 8.774, 8.596], [3.067, 4.83, 5.139], [3.951, 3.709, 12.119], [8.626, 5.834, 8.835], [5.911, 0.279, 16.532], [5.787, 5.556, 20.155], [2.258, 2.008, 23.859], [4.132, 2.777, 17.835], [3.918, 9.482, 19.8], [5.698, 8.357, 19.84], [7.508, 8.405, 23.432], [2.256, 5.819, 22.337], [0.507, 8.406, 23.435], [0.508, 3.155, 23.434], [7.508, 6.932, 22.044], [9.272, 0.198, 20.318], [0.507, 9.657, 21.85], [2.94, 4.149, 15.494], [0.508, 1.684, 22.045], [5.759, 7.26, 23.858], [0.508, 4.407, 21.852], [5.759, 6.955, 18.418], [9.255, 9.699, 23.806], [2.194, 6.509, 16.544], [5.295, 7.659, 16.566], [2.173, 8.332, 20.131], [9.256, 2.008, 23.858], [3.639, 8.393, 18.116], [4.008, 8.405, 23.436], [7.506, 1.682, 22.044], [5.851, 1.55, 18.519], [5.757, 5.819, 22.336], [7.497, 5.814, 18.205], [3.375, 8.573, 14.867], [2.211, 0.1, 16.539], [5.831, 0.34, 20.179], [2.257, 7.258, 23.861], [7.443, 8.34, 17.989], [5.756, 0.57, 22.334], [9.257, 7.258, 23.86], [2.235, 3.076, 19.674], [2.179, 0.396, 20.055], [4.005, 4.405, 21.853], [0.433, 9.551, 19.755], [7.507, 9.656, 21.849], [2.268, 6.936, 18.601], [4.005, 9.655, 21.851], [7.259, 2.97, 17.87], [2.255, 9.7, 23.809], [2.257, 0.57, 22.335], [0.508, 6.933, 22.046], [9.257, 0.57, 22.333], [5.757, 2.009, 23.859], [5.757, 4.451, 23.811], [9.352, 8.296, 16.344], [9.24, 5.449, 20.214], [7.507, 3.154, 23.435], [4.008, 1.683, 22.046], [2.298, 5.561, 20.191], [4.007, 6.932, 22.048], [7.505, 4.406, 21.852], [2.254, 4.45, 23.812], [7.526, 4.291, 19.627], [9.258, 5.819, 22.336], [7.637, 9.537, 19.766], [9.302, 8.238, 19.67], [7.72, 0.451, 18.264], [2.219, 1.567, 18.274], [4.043, 4.204, 19.659], [9.257, 4.448, 23.808], [4.045, 0.381, 18.309], [0.371, 9.727, 16.408], [5.758, 9.7, 23.808], [0.451, 4.249, 19.714], [9.272, 7.009, 17.944], [4.007, 3.154, 23.436], [0.791, 3.043, 17.433], [8.879, 3.018, 15.696], [0.291, 0.498, 18.154], [9.481, 5.623, 16.353], [4.058, 5.71, 18.277], [8.133, 4.737, 15.18], [2.811, 10.094, 13.58], [5.752, 3.053, 19.905], [0.53, 5.714, 18.3], [1.112, 4.908, 16.17], [9.205, 0.352, 16.103], [6.864, 8.423, 14.792], [4.075, 6.343, 15.127], [6.096, 4.678, 15.156], [7.604, 9.54, 16.351], [0.941, 5.639, 14.288], [8.734, 9.291, 13.392], [4.162, 9.631, 16.406], [0.734, 8.381, 17.975], [4.672, 2.767, 15.433], [4.034, 0.594, 14.772], [9.335, 3.071, 19.333], [9.151, 2.057, 17.472]]}, "structure_after_r2SCAN": {"cell_angstrom": [10.5, 10.5, 29.0], "elements": "O O O O O Si O Si O O O O Si O Si O Si O Si O O O O Si O Si Si Si O Si O O O Si O Si Si O Si Si O O Si O O Si O Si O O O O O O O Si Si O O O O Si O O O O O O Si O O Si O O O O Hf O Hf Hf Hf Hf O O O O O O O Hf O O O O O O Hf O Hf Hf O O O O O O Hf O O O O Hf O Hf O O O Hf O Hf O O O O Hf O O O O O Hf Hf Hf O O Hf Hf O O Hf O Hf Hf Hf O O O O O Zr Zr O O Zr O O Nd O Zr O O Zr O Nd O O Zr", "tags": "11101000101010011001111111101001000111111101001000110011101000000100001011211122222121222121112122121111212211212121222222112212221211111211211211111111111111111111111", "positions_angstrom": [[3.921, 1.959, 10.111], [2.654, 7.674, 9.784], [5.99, 5.307, 11.265], [7.817, 4.798, 7.905], [0.642, 4.906, 11.666], [1.522, 1.25, 6.154], [5.402, 3.393, 7.648], [4.64, 0.647, 6.286], [6.357, 9.741, 12.5], [2.52, 8.545, 5.334], [4.002, 4.716, 9.669], [1.077, 5.396, 6.635], [4.374, 0.602, 9.334], [9.558, 6.74, 7.866], [8.636, 4.002, 6.749], [9.615, 1.026, 9.4], [3.706, 7.719, 11.035], [3.071, 0.876, 6.04], [10.462, 2.067, 8.508], [5.256, 7.691, 10.484], [3.374, 8.977, 11.936], [7.62, 6.79, 9.703], [5.532, 1.728, 12.193], [10.615, 5.867, 12.903], [9.798, 2.557, 11.551], [10.309, 9.04, 12.821], [6.364, 0.499, 11.53], [1.106, 8.886, 6.052], [9.134, 5.335, 13.344], [4.436, 5.568, 5.653], [0.708, 10.421, 5.592], [0.704, 3.107, 9.554], [4.964, 9.688, 5.652], [10.241, 6.297, 6.447], [1.336, 2.779, 5.549], [7.264, 8.674, 13.254], [4.397, 4.984, 11.198], [7.888, 0.88, 11.31], [3.997, 2.144, 11.737], [9.457, 1.035, 11.034], [3.626, 6.275, 11.854], [9.291, 4.851, 9.948], [2.011, 4.146, 6.181], [10.271, 10.246, 11.677], [1.316, 8.785, 7.678], [4.153, 4.334, 8.133], [2.923, 1.328, 12.571], [5.995, 3.208, 6.124], [0.04, 7.7, 5.669], [4.352, 5.691, 7.274], [0.061, 7.476, 12.404], [0.934, 9.458, 13.946], [7.597, 3.036, 6.018], [9.241, 5.176, 5.78], [3.044, 10.19, 9.255], [10.36, 3.877, 10.707], [6.554, 6.807, 10.921], [9.753, 3.099, 7.49], [7.172, 7.353, 12.329], [5.626, 4.54, 5.259], [3.855, 8.33, 7.573], [4.02, 8.399, 5.944], [4.667, 7.1, 5.207], [5.421, 1.825, 5.52], [1.115, 1.322, 7.7], [5.613, 10.527, 10.191], [2.792, 3.655, 7.534], [5.012, 0.698, 7.87], [2.661, 8.774, 8.596], [3.067, 4.83, 5.139], [3.981, 3.731, 12.112], [8.626, 5.834, 8.835], [6.323, 0.306, 16.298], [6.173, 5.353, 19.858], [2.648, 1.789, 23.565], [4.5, 2.553, 17.586], [4.344, 9.26, 19.489], [6.091, 8.125, 19.612], [7.898, 8.187, 23.138], [2.646, 5.6, 22.042], [0.897, 8.188, 23.14], [0.898, 2.936, 23.14], [7.898, 6.714, 21.75], [9.672, -0.024, 20.019], [0.897, 9.438, 21.556], [3.159, 3.89, 15.218], [0.898, 1.465, 21.75], [6.148, 7.042, 23.564], [0.898, 4.188, 21.557], [6.073, 6.739, 18.124], [9.645, 9.481, 23.511], [2.568, 6.27, 16.26], [5.654, 7.074, 16.174], [2.603, 8.132, 19.796], [9.646, 1.789, 23.564], [4.206, 8.087, 17.81], [4.398, 8.187, 23.141], [7.896, 1.464, 21.75], [6.244, 1.363, 18.216], [6.146, 5.6, 22.042], [7.848, 5.626, 17.908], [3.821, 8.304, 14.533], [2.599, -0.229, 16.008], [6.21, 0.133, 19.852], [2.647, 7.04, 23.566], [7.678, 8.206, 17.666], [6.146, 0.351, 22.039], [9.647, 7.04, 23.565], [2.624, 2.848, 19.417], [2.606, 0.19, 19.8], [4.395, 4.186, 21.559], [0.833, 9.343, 19.469], [7.897, 9.437, 21.554], [2.664, 6.717, 18.293], [4.395, 9.436, 21.557], [7.681, 2.799, 17.624], [2.645, 9.482, 23.514], [2.646, 0.351, 22.04], [0.897, 6.715, 21.751], [9.647, 0.352, 22.039], [6.147, 1.791, 23.565], [6.146, 4.232, 23.516], [9.662, 8.189, 16.115], [9.622, 5.264, 19.912], [7.897, 2.936, 23.14], [4.397, 1.464, 21.751], [2.636, 5.346, 19.899], [4.397, 6.713, 21.754], [7.895, 4.187, 21.557], [2.644, 4.231, 23.517], [7.902, 4.095, 19.352], [9.647, 5.601, 22.041], [8.004, 9.319, 19.482], [9.664, 8.054, 19.331], [8.165, 0.252, 17.978], [2.654, 1.363, 18.073], [4.426, 3.982, 19.41], [9.646, 4.23, 23.513], [4.393, 0.118, 17.951], [0.781, 9.535, 16.173], [6.148, 9.482, 23.513], [0.827, 4.064, 19.417], [9.588, 6.808, 17.642], [4.397, 2.936, 23.141], [1.099, 2.908, 17.246], [9.282, 2.891, 15.452], [0.796, 0.304, 17.891], [9.775, 5.47, 16.086], [4.4, 5.454, 18.047], [8.358, 4.521, 15.008], [3.024, 10.028, 13.608], [6.137, 2.858, 19.633], [0.882, 5.543, 18.002], [1.393, 4.722, 15.901], [9.707, 0.293, 15.857], [6.769, 8.747, 14.79], [4.301, 5.985, 14.765], [6.322, 4.303, 14.888], [8.08, 9.603, 16.189], [1.176, 5.618, 14.08], [8.814, 9.129, 13.471], [4.776, 9.24, 15.998], [1.158, 8.183, 17.687], [4.92, 2.489, 15.209], [4.548, 0.305, 14.529], [9.702, 2.861, 19.146], [9.604, 1.941, 17.234]]}, "notes_on_the_results": {"known_limit": "Where our DFT code holds a lanthanide's 4f shell in the core, it uses pslibrary's PAW files with an added f projector. That projector was set by agreement with VASP, so a repeat in VASP isn't wholly independent. "}, "run_times": ["melt and quench of 2 cells with the learned potential PET-MAD, 64 runs (167 atoms): 2,151 to 5,577 s each on 4 vCPUs (AMD EPYC, Intel Xeon).", "r²SCAN relaxation in our DFT code, 128 runs (167 atoms): 138 to 775 s each on 16 vCPUs (AMD EPYC, Intel Xeon).", "HSE06 single point in our DFT code, 4 runs (167 atoms): 468 to 963 s each on 16 vCPUs (AMD EPYC, Intel Xeon)."]}